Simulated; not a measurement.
{"formula": "SrMn3(BO3)4", "space_group": "C2", "property": "effective masses", "method": {"name": "r²SCAN+U without spin–orbit coupling or phonons, as the bare bands' conductivity masses, averaged over each edge's carriers at 300 K", "program": "The DFT code and BoltzTraP2 26.3.1", "known_error": "Our tests don't cover masses that fail their checks, or that are from a gap under 0.1 eV."}, "notes": ["Carrier masses, by BoltzTraP2 on the DFT code's bands in r²SCAN+U without spin–orbit coupling, whose gap is 0.08 eV. They are averaged over the carriers in all of a band edge's valleys at 300 K, with one relaxation time. Below, k is in the reciprocal axes of the conventional cell. The figures in these notes are only a guide, and aren't given as values.", "These masses can depend strongly on the U, and with the same U two codes differed by a quarter in one of our tests. Real carriers in such a crystal may hop as small polarons, which are left out.", "The remaining notes are on the crystal's structure and ground state.", "In our tests on oxides, the gap in r²SCAN with a U missed measured ones by 0.5 eV on average, and was about as often too wide as too narrow.", "r²SCAN+U can choose the wrong magnetic order, or give one to a crystal that really has none.", "With a U, an order of the d orbitals can distort a crystal far more than it really does."], "caution": "Some of these results are doubtful; see the notes after them.", "values": {"electron_mass_mₑ": null, "hole_mass_mₑ": null}, "structure": {"cell": {"a": 7.526, "b": 9.411, "c": 6.137, "beta": 112.63}, "sites": [["Sr", "2a", 0, 0, 0], ["Mn", "2a", 0, 0.4336, 0], ["Mn", "4c", 0.2196, 0.7619, 0.5458], ["B", "2b", 0, 0.0449, 0.5], ["B", "2b", 0, 0.4831, 0.5], ["B", "4c", 0.2174, 0.7124, 0.0582], ["O", "2b", 0, 0.6274, 0.5], ["O", "2b", 0, 0.8955, 0.5], ["O", "4c", 0.0615, 0.4093, 0.3455], ["O", "4c", 0.1099, 0.1097, 0.3986], ["O", "4c", 0.1747, 0.7898, 0.216], ["O", "4c", 0.1915, 0.5682, 0.0273], ["O", "4c", 0.198, 0.2792, 0.083]], "relaxed_in": "r²SCAN+U (U = 1.7 eV on Mn)", "starting_structure": "a calculated one from the Alexandria database"}, "ground_state": {"method": "r²SCAN+U", "program": "dft", "energy_above_hull_meV_per_atom": 62, "magnetic_order": "ferromagnetic"}, "notes_on_the_results": {"notes": ["Electrons, whose edge lies at Γ: 0.99 mₑ at 5° from the normal to the ab plane, 2.63 along b and 6.68 at 5° from a, with a harmonic mean of 1.95. Their density-of-states mass, that of one band with both spins which would hold as many carriers as all their valleys do, is 1.55 mₑ. At the edge's own wavevector, the next band of its spin lies 0.17 eV higher. Among the states within 0.1 eV of the edge, that vertical distance falls to about 0.07 eV. The other spin's edge lies about 2.19 eV higher.", "Holes, whose edge lies at a point near k = (0.68, 0, −0.54): 1.46 mₑ along c, 2.94 normal to the bc plane and 9.45 along b, with a harmonic mean of 2.66. Their density-of-states mass, that of one band with both spins which would hold as many carriers as all their valleys do, is 3.77 mₑ. At the edge's own wavevector, the next band of its spin lies 0.43 eV lower. Among the states within 0.1 eV of the edge, that vertical distance falls to about 0.07 eV. The other spin's edge lies about 1.50 eV lower.", "With a gap under 0.1 eV the masses are unsure, since a slight error in the levels could close it, or change a light mass greatly.", "The remaining notes are on the crystal's structure and ground state.", "The crystal's relaxation began in space group R32 with 20 atoms in the primitive cell, and didn't keep that symmetry.", "The gap depends on the magnetic order: on the k-points of the final runs in r²SCAN+U, an order with opposed spins at +6.1 meV per Mn has a gap of about 0.4 eV, where the given order has none."]}, "run_times": {"this_property": ["r²SCAN+U single point with band energies, 6 runs (20 atoms, 8×8×8 k-mesh, spin-polarised): from 49 s (bands at 1 k-point) to 2.8 min (bands at 320 k-points) on 16 vCPUs (AMD EPYC), summing to 11 min.", "BoltzTraP2, band interpolation and Boltzmann transport (20 atoms, 5 bands, 620 irreducible k-points): 7 s on 4 vCPUs (AMD EPYC).", "Together these used 2.9 vCPU-hours."]}}